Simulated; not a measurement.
{"formula": "Ca2PtSnO6", "space_group": "P2_1/c", "property": "effective masses", "method": {"name": "r²SCAN without spin–orbit coupling or phonons, as the bare bands' conductivity masses, averaged over each edge's carriers at 300 K", "program": "The DFT code and BoltzTraP2 26.3.1", "known_error": "We have no test on the edges of a gap that may lie between d levels, whose masses depend strongly on the functional."}, "notes": ["A carrier's mass is the harmonic mean over directions.", "The distance to the next band is the least at one k-point, among the states within 0.1 eV of the edge.", "Spin–orbit coupling on its heavy atoms can change the masses markedly.", "Coordinates of k are in the reciprocal axes of the conventional cell.", "The remaining notes are on the crystal's structure and ground state.", "In our tests on compounds of Rh, Ir, Pd, Pt or Au with oxygen or a halogen, the gap in r²SCAN was typically 30 to 50% narrower than HSE06's, which may itself be too wide."], "values": {"electron_mass_mₑ": 1.5, "electron_masses_by_direction_mₑ": {"along b": 1.2, "at 19° from the normal to the bc plane": 1.6, "at 19° from c": 1.7}, "electron_density_of_states_mass_mₑ": 2.9, "effective_density_of_conduction_states_at_300_K_per_cm3": 1.2e+20, "conduction_bottom_at": "zone-boundary point k = (0.5, 0.5, −0.5)", "distance_to_the_next_conduction_band_eV": 0.0, "hole_mass_mₑ": 1.8, "hole_masses_by_direction_mₑ": {"along b": 1.7, "at 11° from a": 1.8, "at 11° from the normal to the ab plane": 2.1}, "hole_density_of_states_mass_mₑ": 3.5, "effective_density_of_valence_states_at_300_K_per_cm3": 1.6e+20, "valence_top_at": "zone-boundary point k = (0.5, 0.5, −0.5)", "distance_to_the_next_valence_band_eV": 0.0}, "structure": {"cell": {"a": 5.456, "b": 5.64, "c": 9.451, "beta": 124.56}, "sites": [["Ca", "4e", 0.2319, 0.0589, 0.7487], ["Pt", "2a", 0, 0, 0], ["Sn", "2d", 0.5, 0, 0.5], ["O", "4e", 0.1398, 0.2014, 0.4462], ["O", "4e", 0.245, 0.6999, 0.4441], ["O", "4e", 0.3537, 0.0382, 0.2471]], "relaxed_in": "r²SCAN", "starting_structure": "a calculated one from the Alexandria database"}, "ground_state": {"method": "r²SCAN", "program": "dft", "energy_above_hull_meV_per_atom": 37, "magnetic_order": "none"}, "notes_on_the_results": {"notes": ["Two bands meet at the conduction bottom, to within 5 meV.", "Two bands meet at the valence top, to within 5 meV."]}, "run_times": {"this_property": ["r²SCAN single point with band energies, 5 runs (20 atoms, 36 k-points): from 11 s (bands at 74 k-points) to 19 s (bands at 278 k-points) on 16 vCPUs (AMD EPYC), summing to 80 s.", "BoltzTraP2, band interpolation and Boltzmann transport (20 atoms, 6 bands, 581 irreducible k-points): 6 s on 4 vCPUs (AMD EPYC).", "Together these used 22 vCPU-minutes."]}}